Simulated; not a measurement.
{"material": "monolayer GaSe on CoSi₂(110)", "family": "contacts to monolayer semiconductors", "design": {"channel": "GaSe", "contact": "CoSi2", "face": "(110)"}, "system": "monolayer GaSe on CoSi₂(110)", "channel": "GaSe", "contact": "CoSi₂", "contact_structure": "fluorite", "contact_face": "(110)", "method": "One unstrained sheet on a slab of the contact, relaxed in r²SCAN+rVV10 by our DFT code, with 0.1 eV of Gaussian smearing, from a structure that the learned potential PET-MAD had chosen and relaxed. The free sheet's HSE06 band edges, with spin–orbit shifts from r²SCAN in VASP, are placed by the electrostatic potential at the sheet's innermost atoms. The values are the cells' weighted mean.", "check_against_measurements": {"summary": "Against published spectra of 18 monolayers on clean conductors (such as those of Bruix et al.), hole barriers were 0.20 eV off (root mean square, and 0.64 at worst), and the change from one channel to another 0.13 eV off, while three monolayer transistors' electron barriers (Xing et al. and Liu et al.) were 0.16 to 0.63 eV under the calculated ones. The change from one contact to another is much less sure: in those spectra it was 0.23 eV off, no better than predicting no change (0.20), and in devices, mostly of thicker flakes that were calculated as one sheet, it was 0.34 eV off against 0.42, a gain that rests on one laboratory's series, with only 5 of 14 large calculated changes measured at half their size or more. One more measured contact gave no result, as its relaxation didn't settle. A later comparison, with one spectrum each of MoSSe, WSSe, PtTe₂, phosphorene, arsenene and PbI₂ (such as that of Sakano et al.), was worse: their hole barriers were 0.38 eV off (0.73 for phosphorene), and a change of channel 0.41 eV, against 0.73 for predicting none. Beyond those, only the dichalcogenides of Mo and W, PtSe₂, InSe and GaSe were compared. The other properties, the metallic compounds and most of the other contacts weren't.", "properties": {"electron barrier": {"bar": "missed, with an error of 0.23 eV in a change of contact in spectra, against 0.20 for predicting no change, though it met the bar in devices and, over all the spectra, for a change of channel", "least_change_taken_as_resolved": "0.45 eV"}, "hole barrier": {"bar": "missed, with an error of 0.23 eV in a change of contact in spectra, against 0.20 for predicting no change, though it met the bar in devices and, over all the spectra, for a change of channel", "least_change_taken_as_resolved": "0.45 eV"}}, "failed": {"a barrier's change between two contacts, against spectra": "an error in a change of 0.23 eV, against a bar of 0.40 and 0.20 for predicting no change, though it beat that against devices"}}, "limits": "This is an ideal, clean and static contact to an undoped sheet, unlike a metal that is evaporated straight onto one. The free sheet's edges are moved rigidly, which leaves out the contact's screening of the gap and the mixing of their states. Barriers read from transistors can be far lower. Only pure Fe, Co and Ni have spin, and no charge density wave is looked for, though a contact's free top layer can relax into one. The sheet can shift one thin slab's work function by up to about 0.3 eV.", "caution": "Some of these results are doubtful; see the notes after them.", "definitions": "The electron barrier is the sheet's conduction edge less the Fermi level, and the hole barrier the Fermi level less its valence edge. The spacing is between the two facing planes of atoms. The work of separation parts the two without letting either relax.", "free_sheet": {"structure": "GaSe type", "lattice_A": [3.75, 3.75], "ionisation_energy_eV": 6.312, "electron_affinity_eV": 3.324}, "values": {"electron_barrier_eV": 0.992, "hole_barrier_eV": 1.996, "work_function_of_slab_underside_eV": 5.024, "vacuum_level_change_on_adding_sheet_eV": -0.688, "rigid_work_of_separation_J_per_m2": 0.388, "spacing_between_outer_planes_A": 2.954}, "cells": [{"contact_thickness": "5 planes", "contact_strains": [0.02, -0.0006], "area_A2": 121.8, "weight": 0.5, "values": {"electron_barrier_eV": 0.977, "hole_barrier_eV": 2.01, "work_function_of_slab_underside_eV": 5.041, "vacuum_level_change_on_adding_sheet_eV": -0.719, "rigid_work_of_separation_J_per_m2": 0.385, "spacing_between_outer_planes_A": 2.945}, "largest_force_eV_per_A": 0.026, "structure_from_learned_potential": {"cell_A": [[-0.0, 6.496, 0.0], [-18.751, 0.0, 0.0], [0.0, 0.0, 29.391]], "symbols": ["Ga", "Ga", "Se", "Se", "Ga", "Ga", "Se", "Se", "Ga", "Ga", "Se", "Se", "Ga", "Ga", "Se", "Se", "Ga", "Ga", "Se", "Se", "Ga", "Ga", "Se", "Se", "Ga", "Ga", "Se", "Se", "Ga", "Ga", "Se", "Se", "Ga", "Ga", "Se", "Se", "Ga", "Ga", "Se", "Se", "Si", "Si", "Si", "Si", "Si", "Si", "Co", "Co", "Co", "Co", "Co", "Co", "Si", "Si", "Si", "Si", "Si", "Si", "Si", "Si", "Si", "Si", "Si", "Si", "Co", "Co", "Co", "Co", "Co", "Co", "Si", "Si", "Si", "Si", "Si", "Si", "Si", "Si", "Si", "Si", "Si", "Si", "Co", "Co", "Co", "Co", "Co", "Co", "Si", "Si", "Si", "Si", "Si", "Si", "Si", "Si", "Si", "Si", "Si", "Si", "Co", "Co", "Co", "Co", "Co", "Co", "Si", "Si", "Si", "Si", "Si", "Si", "Si", "Si", "Si", "Si", "Si", "Si", "Co", "Co", "Co", "Co", "Co", "Co", "Si", "Si", "Si", "Si", "Si", "Si"], "positions_A": [[-22.924, 4.513, 21.149], [-22.895, 4.516, 18.719], [-22.992, 6.681, 22.317], [-22.81, 6.652, 17.512], [-24.788, 7.741, 20.99], [-24.721, 7.761, 18.544], [-24.894, 9.922, 22.129], [-24.678, 9.932, 17.395], [-19.157, 4.49, 21.218], [-19.166, 4.479, 18.79], [-19.139, 6.659, 22.391], [-19.226, 6.617, 17.588], [-21.044, 7.731, 21.236], [-21.032, 7.732, 18.807], [-21.065, 9.922, 22.369], [-21.018, 9.882, 17.65], [-15.401, 4.459, 20.968], [-15.451, 4.412, 18.499], [-15.346, 6.605, 22.178], [-15.594, 6.569, 17.307], [-17.288, 7.696, 21.129], [-17.334, 7.673, 18.686], [-17.216, 9.883, 22.262], [-17.389, 9.829, 17.511], [-11.683, 4.418, 20.768], [-11.709, 4.437, 18.331], [-11.618, 6.639, 21.819], [-11.729, 6.631, 17.227], [-13.601, 7.706, 20.844], [-13.632, 7.664, 18.399], [-13.492, 9.855, 22.044], [-13.612, 9.81, 17.182], [-7.936, 4.522, 20.819], [-7.885, 4.547, 18.349], [-7.992, 6.664, 22.008], [-7.719, 6.704, 17.104], [-9.738, 7.761, 20.658], [-9.748, 7.766, 18.16], [-9.8, 9.869, 21.926], [-9.778, 10.036, 17.038], [-3.07, 4.278, 14.374], [0.077, -0.036, 14.385], [-6.207, 2.122, 14.374], [-12.412, 4.319, 14.352], [-9.392, -0.048, 14.381], [-15.577, 2.127, 14.352], [-0.771, 4.338, 14.429], [-16.366, 0.004, 14.545], [-3.922, 2.148, 14.427], [-10.125, 4.278, 14.589], [-7.086, 0.009, 14.614], [-13.279, 2.202, 14.503], [-1.623, 2.213, 14.376], [-17.232, 4.384, 14.38], [-4.777, 0.029, 14.387], [-10.995, 2.16, 14.374], [-7.839, 4.375, 14.349], [-14.069, 0.05, 14.374], [-3.125, 1.083, 12.613], [-18.751, 3.248, 12.613], [-6.25, 5.413, 12.613], [-12.501, 1.083, 12.613], [-9.376, 3.248, 12.613], [-15.626, 5.413, 12.613], [-0.781, 1.083, 12.612], [-16.407, 3.248, 12.612], [-3.906, 5.413, 12.612], [-10.157, 1.083, 12.612], [-7.032, 3.248, 12.612], [-13.282, 5.413, 12.612], [-1.563, 5.413, 12.613], [-17.189, 1.083, 12.613], [-4.688, 3.248, 12.613], [-10.938, 5.413, 12.613], [-7.813, 1.083, 12.613], [-14.063, 3.248, 12.613], [-3.125, 4.33, 10.732], [-18.751, 6.496, 10.732], [-6.25, 2.165, 10.732], [-12.501, 4.33, 10.732], [-9.376, 6.496, 10.732], [-15.626, 2.165, 10.732], [-0.781, 4.33, 10.735], [-16.407, 0.0, 10.735], [-3.906, 2.165, 10.735], [-10.157, 4.33, 10.735], [-7.032, 0.0, 10.735], [-13.282, 2.165, 10.735], [-1.563, 2.165, 10.732], [-17.189, 4.33, 10.732], [-4.688, 0.0, 10.732], [-10.938, 2.165, 10.732], [-7.813, 4.33, 10.732], [-14.063, 6.496, 10.732], [-3.125, 1.083, 8.835], [-18.751, 3.248, 8.835], [-6.25, 5.413, 8.835], [-12.501, 1.083, 8.835], [-9.376, 3.248, 8.835], [-15.626, 5.413, 8.835], [-0.781, 1.083, 8.886], [-16.407, 3.248, 8.886], [-3.906, 5.413, 8.886], [-10.157, 1.083, 8.886], [-7.032, 3.248, 8.886], [-13.282, 5.413, 8.886], [-1.563, 5.413, 8.835], [-17.189, 1.083, 8.835], [-4.688, 3.248, 8.835], [-10.938, 5.413, 8.835], [-7.813, 1.083, 8.835], [-14.063, 3.248, 8.835], [-3.125, 4.33, 7.046], [-18.751, 0.0, 7.046], [-6.25, 2.165, 7.046], [-12.501, 4.33, 7.046], [-9.376, 0.0, 7.046], [-15.626, 2.165, 7.046], [-0.781, 4.33, 7.0], [-16.407, 0.0, 7.0], [-3.906, 2.165, 7.0], [-10.157, 4.33, 7.0], [-7.032, 0.0, 7.0], [-13.282, 2.165, 7.0], [-1.563, 2.165, 7.046], [-17.189, 4.33, 7.046], [-4.688, 0.0, 7.046], [-10.938, 2.165, 7.046], [-7.813, 4.33, 7.046], [-14.063, 0.0, 7.046]]}, "structure_after_dft": {"cell_A": [[-0.0, 6.496, 0.0], [-18.751, 0.0, 0.0], [0.0, 0.0, 29.391]], "symbols": ["Ga", "Ga", "Se", "Se", "Ga", "Ga", "Se", "Se", "Ga", "Ga", "Se", "Se", "Ga", "Ga", "Se", "Se", "Ga", "Ga", "Se", "Se", "Ga", "Ga", "Se", "Se", "Ga", "Ga", "Se", "Se", "Ga", "Ga", "Se", "Se", "Ga", "Ga", "Se", "Se", "Ga", "Ga", "Se", "Se", "Si", "Si", "Si", "Si", "Si", "Si", "Co", "Co", "Co", "Co", "Co", "Co", "Si", "Si", "Si", "Si", "Si", "Si", "Si", "Si", "Si", "Si", "Si", "Si", "Co", "Co", "Co", "Co", "Co", "Co", "Si", "Si", "Si", "Si", "Si", "Si", "Si", "Si", "Si", "Si", "Si", "Si", "Co", "Co", "Co", "Co", "Co", "Co", "Si", "Si", "Si", "Si", "Si", "Si", "Si", "Si", "Si", "Si", "Si", "Si", "Co", "Co", "Co", "Co", "Co", "Co", "Si", "Si", "Si", "Si", "Si", "Si", "Si", "Si", "Si", "Si", "Si", "Si", "Co", "Co", "Co", "Co", "Co", "Co", "Si", "Si", "Si", "Si", "Si", "Si"], "positions_A": [[-22.931, 4.507, 21.146], [-22.907, 4.52, 18.726], [-22.999, 6.677, 22.298], [-22.825, 6.66, 17.521], [-24.796, 7.738, 20.982], [-24.743, 7.764, 18.547], [-24.899, 9.913, 22.118], [-24.686, 9.935, 17.403], [-19.154, 4.486, 21.204], [-19.173, 4.476, 18.784], [-19.14, 6.654, 22.365], [-19.239, 6.619, 17.594], [-21.048, 7.726, 21.233], [-21.042, 7.732, 18.814], [-21.065, 9.92, 22.346], [-21.031, 9.882, 17.656], [-15.401, 4.46, 20.946], [-15.461, 4.424, 18.496], [-15.346, 6.602, 22.151], [-15.621, 6.571, 17.284], [-17.286, 7.696, 21.116], [-17.337, 7.671, 18.686], [-17.213, 9.882, 22.236], [-17.401, 9.828, 17.514], [-11.68, 4.431, 20.758], [-11.711, 4.44, 18.332], [-11.621, 6.64, 21.826], [-11.737, 6.628, 17.213], [-13.594, 7.693, 20.823], [-13.645, 7.657, 18.383], [-13.494, 9.847, 22.007], [-13.626, 9.814, 17.201], [-7.937, 4.507, 20.812], [-7.896, 4.549, 18.361], [-7.993, 6.654, 21.986], [-7.729, 6.702, 17.122], [-9.751, 7.751, 20.661], [-9.759, 7.765, 18.18], [-9.805, 9.864, 21.909], [-9.782, 10.031, 17.06], [-3.068, 4.275, 14.365], [0.074, -0.029, 14.378], [-6.196, 2.122, 14.358], [-12.416, 4.33, 14.344], [-9.397, -0.043, 14.368], [-15.583, 2.143, 14.348], [-0.772, 4.342, 14.433], [-16.363, 0.008, 14.553], [-3.922, 2.145, 14.435], [-10.129, 4.286, 14.575], [-7.083, 0.004, 14.582], [-13.279, 2.206, 14.502], [-1.622, 2.21, 14.371], [-17.234, 4.38, 14.372], [-4.767, 0.017, 14.378], [-11.003, 2.156, 14.359], [-7.834, 4.369, 14.336], [-14.065, 0.055, 14.358], [-3.125, 1.083, 12.607], [-18.751, 3.248, 12.607], [-6.25, 5.413, 12.607], [-12.501, 1.083, 12.607], [-9.376, 3.248, 12.607], [-15.626, 5.413, 12.607], [-0.781, 1.083, 12.604], [-16.407, 3.248, 12.604], [-3.906, 5.413, 12.604], [-10.157, 1.083, 12.604], [-7.032, 3.248, 12.604], [-13.282, 5.413, 12.604], [-1.563, 5.413, 12.607], [-17.189, 1.083, 12.607], [-4.688, 3.248, 12.607], [-10.938, 5.413, 12.607], [-7.813, 1.083, 12.607], [-14.063, 3.248, 12.607], [-3.125, 4.33, 10.729], [-18.751, 6.496, 10.729], [-6.25, 2.165, 10.729], [-12.501, 4.33, 10.729], [-9.376, 6.496, 10.729], [-15.626, 2.165, 10.729], [-0.781, 4.33, 10.742], [-16.407, 0.0, 10.742], [-3.906, 2.165, 10.742], [-10.157, 4.33, 10.742], [-7.032, 0.0, 10.742], [-13.282, 2.165, 10.742], [-1.563, 2.165, 10.729], [-17.189, 4.33, 10.729], [-4.688, 0.0, 10.729], [-10.938, 2.165, 10.729], [-7.813, 4.33, 10.729], [-14.063, 6.496, 10.729], [-3.125, 1.083, 8.852], [-18.751, 3.248, 8.852], [-6.25, 5.413, 8.852], [-12.501, 1.083, 8.852], [-9.376, 3.248, 8.852], [-15.626, 5.413, 8.852], [-0.781, 1.083, 8.889], [-16.407, 3.248, 8.889], [-3.906, 5.413, 8.889], [-10.157, 1.083, 8.889], [-7.032, 3.248, 8.889], [-13.282, 5.413, 8.889], [-1.563, 5.413, 8.852], [-17.189, 1.083, 8.852], [-4.688, 3.248, 8.852], [-10.938, 5.413, 8.852], [-7.813, 1.083, 8.852], [-14.063, 3.248, 8.852], [-3.125, 4.33, 7.055], [-18.751, 0.0, 7.055], [-6.25, 2.165, 7.055], [-12.501, 4.33, 7.055], [-9.376, 0.0, 7.055], [-15.626, 2.165, 7.055], [-0.781, 4.33, 6.996], [-16.407, 0.0, 6.996], [-3.906, 2.165, 6.996], [-10.157, 4.33, 6.996], [-7.032, 0.0, 6.996], [-13.282, 2.165, 6.996], [-1.563, 2.165, 7.055], [-17.189, 4.33, 7.055], [-4.688, 0.0, 7.055], [-10.938, 2.165, 7.055], [-7.813, 4.33, 7.055], [-14.063, 0.0, 7.055]]}}, {"contact_thickness": "6 planes", "contact_strains": [0.02, -0.0006], "area_A2": 121.8, "weight": 0.5, "values": {"electron_barrier_eV": 1.006, "hole_barrier_eV": 1.982, "work_function_of_slab_underside_eV": 5.008, "vacuum_level_change_on_adding_sheet_eV": -0.658, "rigid_work_of_separation_J_per_m2": 0.392, "spacing_between_outer_planes_A": 2.963}, "largest_force_eV_per_A": 0.007, "structure_from_learned_potential": {"cell_A": [[-0.0, 6.496, 0.0], [-18.751, 0.0, 0.0], [0.0, 0.0, 31.241]], "symbols": ["Ga", "Ga", "Se", "Se", "Ga", "Ga", "Se", "Se", "Ga", "Ga", "Se", "Se", "Ga", "Ga", "Se", "Se", "Ga", "Ga", "Se", "Se", "Ga", "Ga", "Se", "Se", "Ga", "Ga", "Se", "Se", "Ga", "Ga", "Se", "Se", "Ga", "Ga", "Se", "Se", "Ga", "Ga", "Se", "Se", "Si", "Si", "Si", "Si", "Si", "Si", "Co", "Co", "Co", "Co", "Co", "Co", "Si", "Si", "Si", "Si", "Si", "Si", "Si", "Si", "Si", "Si", "Si", "Si", "Co", "Co", "Co", "Co", "Co", "Co", "Si", "Si", "Si", "Si", "Si", "Si", "Si", "Si", "Si", "Si", "Si", "Si", "Co", "Co", "Co", "Co", "Co", "Co", "Si", "Si", "Si", "Si", "Si", "Si", "Si", "Si", "Si", "Si", "Si", "Si", "Co", "Co", "Co", "Co", "Co", "Co", "Si", "Si", "Si", "Si", "Si", "Si", "Si", "Si", "Si", "Si", "Si", "Si", "Co", "Co", "Co", "Co", "Co", "Co", "Si", "Si", "Si", "Si", "Si", "Si", "Co", "Co", "Co", "Co", "Co", "Co", "Si", "Si", "Si", "Si", "Si", "Si", "Si", "Si", "Si", "Si", "Si", "Si"], "positions_A": [[-22.977, 4.456, 23.034], [-22.949, 4.458, 20.605], [-23.042, 6.626, 24.2], [-22.869, 6.593, 19.397], [-24.844, 7.691, 22.876], [-24.77, 7.714, 20.431], [-24.953, 9.872, 24.014], [-24.725, 9.881, 19.275], [-19.212, 4.422, 23.065], [-19.227, 4.412, 20.638], [-19.178, 6.594, 24.232], [-19.305, 6.548, 19.437], [-21.097, 7.669, 23.108], [-21.09, 7.672, 20.682], [-21.109, 9.861, 24.241], [-21.089, 9.815, 19.519], [-15.454, 4.402, 22.75], [-15.514, 4.348, 20.27], [-15.401, 6.535, 23.985], [-15.673, 6.512, 19.073], [-17.342, 7.628, 22.943], [-17.399, 7.604, 20.498], [-17.252, 9.817, 24.068], [-17.468, 9.762, 19.326], [-11.736, 4.36, 22.594], [-11.754, 4.379, 20.16], [-11.686, 6.584, 23.637], [-11.766, 6.576, 19.069], [-13.667, 7.642, 22.647], [-13.697, 7.594, 20.198], [-13.558, 9.793, 23.843], [-13.644, 9.736, 18.978], [-7.988, 4.475, 22.692], [-7.926, 4.507, 20.223], [-8.056, 6.616, 23.881], [-7.75, 6.662, 18.975], [-9.789, 7.71, 22.506], [-9.789, 7.721, 20.007], [-9.866, 9.818, 23.776], [-9.805, 9.998, 18.893], [-3.073, 4.287, 16.254], [0.081, -0.022, 16.266], [-6.215, 2.124, 16.253], [-12.423, 4.334, 16.232], [-9.401, -0.041, 16.26], [-15.591, 2.135, 16.232], [-0.764, 4.344, 16.315], [-16.353, 0.003, 16.484], [-3.921, 2.148, 16.317], [-10.129, 4.273, 16.472], [-7.089, 0.005, 16.5], [-13.288, 2.211, 16.412], [-1.615, 2.209, 16.257], [-17.218, 4.38, 16.256], [-4.772, 0.023, 16.268], [-10.993, 2.149, 16.252], [-7.839, 4.366, 16.225], [-14.053, 0.04, 16.254], [-3.125, 1.083, 14.505], [-18.751, 3.248, 14.505], [-6.25, 5.413, 14.505], [-12.501, 1.083, 14.505], [-9.376, 3.248, 14.505], [-15.626, 5.413, 14.505], [-0.781, 1.083, 14.474], [-16.407, 3.248, 14.474], [-3.906, 5.413, 14.474], [-10.157, 1.083, 14.474], [-7.032, 3.248, 14.474], [-13.282, 5.413, 14.474], [-1.563, 5.413, 14.505], [-17.189, 1.083, 14.505], [-4.688, 3.248, 14.505], [-10.938, 5.413, 14.505], [-7.813, 1.083, 14.505], [-14.063, 3.248, 14.505], [-3.125, 4.33, 12.586], [-18.751, 6.496, 12.586], [-6.25, 2.165, 12.586], [-12.501, 4.33, 12.586], [-9.376, 6.496, 12.586], [-15.626, 2.165, 12.586], [-0.781, 4.33, 12.648], [-16.407, 0.0, 12.648], [-3.906, 2.165, 12.648], [-10.157, 4.33, 12.648], [-7.032, 0.0, 12.648], [-13.282, 2.165, 12.648], [-1.563, 2.165, 12.586], [-17.189, 4.33, 12.586], [-4.688, 0.0, 12.586], [-10.938, 2.165, 12.586], [-7.813, 4.33, 12.586], [-14.063, 6.496, 12.586], [-3.125, 1.083, 10.762], [-18.751, 3.248, 10.762], [-6.25, 5.413, 10.762], [-12.501, 1.083, 10.762], [-9.376, 3.248, 10.762], [-15.626, 5.413, 10.762], [-0.781, 1.083, 10.708], [-16.407, 3.248, 10.708], [-3.906, 5.413, 10.708], [-10.157, 1.083, 10.708], [-7.032, 3.248, 10.708], [-13.282, 5.413, 10.708], [-1.563, 5.413, 10.762], [-17.189, 1.083, 10.762], [-4.688, 3.248, 10.762], [-10.938, 5.413, 10.762], [-7.813, 1.083, 10.762], [-14.063, 3.248, 10.762], [-3.125, 4.33, 8.833], [-18.751, 0.0, 8.833], [-6.25, 2.165, 8.833], [-12.501, 4.33, 8.833], [-9.376, 0.0, 8.833], [-15.626, 2.165, 8.833], [-0.781, 4.33, 8.9], [-16.407, 0.0, 8.9], [-3.906, 2.165, 8.9], [-10.157, 4.33, 8.9], [-7.032, 0.0, 8.9], [-13.282, 2.165, 8.9], [-1.563, 2.165, 8.833], [-17.189, 4.33, 8.833], [-4.688, 0.0, 8.833], [-10.938, 2.165, 8.833], [-7.813, 4.33, 8.833], [-14.063, 0.0, 8.833], [-0.781, 1.083, 7.0], [-16.407, 3.248, 7.0], [-3.906, 5.413, 7.0], [-10.157, 1.083, 7.0], [-7.032, 3.248, 7.0], [-13.282, 5.413, 7.0], [-1.563, 5.413, 7.057], [-17.189, 1.083, 7.057], [-4.688, 3.248, 7.057], [-10.938, 5.413, 7.057], [-7.813, 1.083, 7.057], [-14.063, 3.248, 7.057], [-3.125, 1.083, 7.057], [-18.751, 3.248, 7.057], [-6.25, 5.413, 7.057], [-12.501, 1.083, 7.057], [-9.376, 3.248, 7.057], [-15.626, 5.413, 7.057]]}, "structure_after_dft": {"cell_A": [[-0.0, 6.496, 0.0], [-18.751, 0.0, 0.0], [0.0, 0.0, 31.241]], "symbols": ["Ga", "Ga", "Se", "Se", "Ga", "Ga", "Se", "Se", "Ga", "Ga", "Se", "Se", "Ga", "Ga", "Se", "Se", "Ga", "Ga", "Se", "Se", "Ga", "Ga", "Se", "Se", "Ga", "Ga", "Se", "Se", "Ga", "Ga", "Se", "Se", "Ga", "Ga", "Se", "Se", "Ga", "Ga", "Se", "Se", "Si", "Si", "Si", "Si", "Si", "Si", "Co", "Co", "Co", "Co", "Co", "Co", "Si", "Si", "Si", "Si", "Si", "Si", "Si", "Si", "Si", "Si", "Si", "Si", "Co", "Co", "Co", "Co", "Co", "Co", "Si", "Si", "Si", "Si", "Si", "Si", "Si", "Si", "Si", "Si", "Si", "Si", "Co", "Co", "Co", "Co", "Co", "Co", "Si", "Si", "Si", "Si", "Si", "Si", "Si", "Si", "Si", "Si", "Si", "Si", "Co", "Co", "Co", "Co", "Co", "Co", "Si", "Si", "Si", "Si", "Si", "Si", "Si", "Si", "Si", "Si", "Si", "Si", "Co", "Co", "Co", "Co", "Co", "Co", "Si", "Si", "Si", "Si", "Si", "Si", "Co", "Co", "Co", "Co", "Co", "Co", "Si", "Si", "Si", "Si", "Si", "Si", "Si", "Si", "Si", "Si", "Si", "Si"], "positions_A": [[-22.999, 4.428, 23.068], [-22.976, 4.434, 20.648], [-23.059, 6.601, 24.214], [-22.905, 6.574, 19.454], [-24.869, 7.667, 22.917], [-24.814, 7.688, 20.484], [-24.968, 9.844, 24.05], [-24.755, 9.855, 19.334], [-19.228, 4.402, 23.08], [-19.255, 4.386, 20.659], [-19.194, 6.571, 24.238], [-19.327, 6.53, 19.474], [-21.114, 7.649, 23.136], [-21.112, 7.648, 20.718], [-21.122, 9.841, 24.252], [-21.122, 9.789, 19.546], [-15.466, 4.383, 22.776], [-15.531, 4.344, 20.316], [-15.418, 6.511, 24.005], [-15.694, 6.498, 19.104], [-17.352, 7.607, 22.968], [-17.407, 7.579, 20.536], [-17.27, 9.799, 24.075], [-17.488, 9.742, 19.374], [-11.751, 4.354, 22.632], [-11.769, 4.367, 20.207], [-11.704, 6.564, 23.698], [-11.786, 6.556, 19.095], [-13.672, 7.606, 22.677], [-13.716, 7.571, 20.236], [-13.576, 9.764, 23.856], [-13.671, 9.723, 19.05], [-8.004, 4.442, 22.738], [-7.958, 4.484, 20.288], [-8.074, 6.588, 23.914], [-7.784, 6.635, 19.046], [-9.818, 7.682, 22.564], [-9.818, 7.698, 20.084], [-9.887, 9.795, 23.81], [-9.823, 9.967, 18.966], [-3.076, 4.29, 16.227], [0.064, -0.017, 16.236], [-6.208, 2.125, 16.218], [-12.437, 4.344, 16.215], [-9.416, -0.016, 16.247], [-15.597, 2.145, 16.209], [-0.766, 4.344, 16.309], [-16.363, 0.004, 16.452], [-3.921, 2.15, 16.313], [-10.138, 4.286, 16.438], [-7.08, 0.0, 16.448], [-13.288, 2.202, 16.391], [-1.609, 2.202, 16.231], [-17.222, 4.368, 16.227], [-4.756, 0.012, 16.238], [-10.988, 2.132, 16.233], [-7.839, 4.364, 16.196], [-14.044, 0.025, 16.235], [-3.125, 1.083, 14.48], [-18.751, 3.248, 14.48], [-6.25, 5.413, 14.48], [-12.501, 1.083, 14.48], [-9.376, 3.248, 14.48], [-15.626, 5.413, 14.48], [-0.781, 1.083, 14.45], [-16.407, 3.248, 14.45], [-3.906, 5.413, 14.45], [-10.157, 1.083, 14.45], [-7.032, 3.248, 14.45], [-13.282, 5.413, 14.45], [-1.563, 5.413, 14.48], [-17.189, 1.083, 14.48], [-4.688, 3.248, 14.48], [-10.938, 5.413, 14.48], [-7.813, 1.083, 14.48], [-14.063, 3.248, 14.48], [-3.125, 4.33, 12.573], [-18.751, 6.496, 12.573], [-6.25, 2.165, 12.573], [-12.501, 4.33, 12.573], [-9.376, 6.496, 12.573], [-15.626, 2.165, 12.573], [-0.781, 4.33, 12.615], [-16.407, 0.0, 12.615], [-3.906, 2.165, 12.615], [-10.157, 4.33, 12.615], [-7.032, 0.0, 12.615], [-13.282, 2.165, 12.615], [-1.563, 2.165, 12.573], [-17.189, 4.33, 12.573], [-4.688, 0.0, 12.573], [-10.938, 2.165, 12.573], [-7.813, 4.33, 12.573], [-14.063, 6.496, 12.573], [-3.125, 1.083, 10.74], [-18.751, 3.248, 10.74], [-6.25, 5.413, 10.74], [-12.501, 1.083, 10.74], [-9.376, 3.248, 10.74], [-15.626, 5.413, 10.74], [-0.781, 1.083, 10.713], [-16.407, 3.248, 10.713], [-3.906, 5.413, 10.713], [-10.157, 1.083, 10.713], [-7.032, 3.248, 10.713], [-13.282, 5.413, 10.713], [-1.563, 5.413, 10.74], [-17.189, 1.083, 10.74], [-4.688, 3.248, 10.74], [-10.938, 5.413, 10.74], [-7.813, 1.083, 10.74], [-14.063, 3.248, 10.74], [-3.125, 4.33, 8.835], [-18.751, 0.0, 8.835], [-6.25, 2.165, 8.835], [-12.501, 4.33, 8.835], [-9.376, 0.0, 8.835], [-15.626, 2.165, 8.835], [-0.781, 4.33, 8.878], [-16.407, 0.0, 8.878], [-3.906, 2.165, 8.878], [-10.157, 4.33, 8.878], [-7.032, 0.0, 8.878], [-13.282, 2.165, 8.878], [-1.563, 2.165, 8.835], [-17.189, 4.33, 8.835], [-4.688, 0.0, 8.835], [-10.938, 2.165, 8.835], [-7.813, 4.33, 8.835], [-14.063, 0.0, 8.835], [-0.781, 1.083, 6.975], [-16.407, 3.248, 6.975], [-3.906, 5.413, 6.975], [-10.157, 1.083, 6.975], [-7.032, 3.248, 6.975], [-13.282, 5.413, 6.975], [-1.563, 5.413, 7.055], [-17.189, 1.083, 7.055], [-4.688, 3.248, 7.055], [-10.938, 5.413, 7.055], [-7.813, 1.083, 7.055], [-14.063, 3.248, 7.055], [-3.125, 1.083, 7.055], [-18.751, 3.248, 7.055], [-6.25, 5.413, 7.055], [-12.501, 1.083, 7.055], [-9.376, 3.248, 7.055], [-15.626, 5.413, 7.055]]}}], "notes_on_the_results": {"notes": ["in the first cell, the atoms of the sheet's lowest plane lie from 2.65 to 3.24 Å over the contact's top plane, and the barriers are means over places that differ by up to 0.14 eV", "in the second cell, the atoms of the sheet's lowest plane lie from 2.68 to 3.26 Å over the contact's top plane, and the barriers are means over places that differ by up to 0.14 eV", "some of the sheet's atoms lie about a bond's length from the contact's, so mixed states may lie in its gap"]}, "run_times": ["starting structure from the learned potential PET-MAD, 2 runs (130 to 148 atoms): 182 to 208 s each on 16 vCPUs (AMD EPYC).", "r²SCAN+rVV10 relaxation in our DFT code, 2 runs (130 to 148 atoms): 574 to 1,065 s each on 60 vCPUs (AMD EPYC, Intel Xeon).", "r²SCAN+rVV10 single point in our DFT code, 2 runs (130 to 148 atoms): 224 to 243 s each on 60 vCPUs (AMD EPYC, Intel Xeon).", "r²SCAN+rVV10 single points on the whole and its two parts in our DFT code, 2 runs (130 to 148 atoms): 240 to 397 s each on 60 vCPUs (AMD EPYC)."]}